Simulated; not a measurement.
{"formula": "CaAl2Si2O8", "space_group": "P2_1", "property": "Pockels effect", "method": {"name": "r²SCAN perturbation theory for χ⁽²⁾, the Raman tensors, the Born charges and the vibrations at Γ, in a clamped cell at 0 K and at low optical frequency", "program": "The DFT code, with our own scripts for combining those by Veithen, Gonze and Ghosez's formula", "known_error": "In our tests on ten bulk crystals with gaps over 1.5 eV in r²SCAN, a main entry was typically 16% from the measured one and 0.6 to 1.3 times it, but three or four times off against films of AlN and GaN, and other entries were rougher."}, "notes": ["r is in Voigt's notation, with x, y and z along a, b and c. Symmetry gives the entries that aren't listed, and all change sign in the inverted crystal.", "Each largest value is over all polarisations of the light and directions of the field. The field's sense, which isn't given, is the one that makes r positive, and its parts' signs follow that.", "A field E changes the refractive index n by −n³rE/2.", "The electrons' and the ions' parts are given for the six largest entries only.", "The remaining notes are on the crystal's structure and ground state.", "The gap in r²SCAN is typically 20 to 30% too narrow, by our tests."], "structure": {"cell": {"a": 4.85, "b": 8.586, "c": 8.233, "beta": 90.25}, "sites": [["Ca", "2a", 0.1368, 0, 0.2501], ["Al", "2a", 0.1006, 0.6681, 0.4356], ["Al", "2a", 0.3988, 0.3711, 0.0708], ["Si", "2a", 0.0949, 0.6824, 0.0486], ["Si", "2a", 0.3894, 0.3587, 0.4494], ["O", "2a", 0.0023, 0.1725, 0.7655], ["O", "2a", 0.1728, 0.2106, 0.0681], ["O", "2a", 0.1895, 0.2054, 0.442], ["O", "2a", 0.2186, 0.5003, 0.5379], ["O", "2a", 0.2318, 0.5263, 0.9701], ["O", "2a", 0.3046, 0.8309, 0.0418], ["O", "2a", 0.339, 0.8228, 0.4405], ["O", "2a", 0.4758, 0.411, 0.2704]], "relaxed_in": "r²SCAN", "starting_structure": "a calculated one from the Open Quantum Materials Database"}, "values": {"largest_r_pm_per_V": 0.54, "largest_n3r_pm_per_V": 2.16, "largest_n3r_over_the_permittivity_along_the_field_pm_per_V": 0.31, "of_the_largest_r": {"light_polarised": "at θ = 18° from z and φ = 0° from x", "field": "along b", "electrons_part_pm_per_V": 0.07, "ions_part_pm_per_V": 0.48, "clamped_permittivity_along_the_field": 6.98, "vibrations_that_give_most": [{"frequency_cm-1": 117, "part_pm_per_V": 0.29, "kinetic_energy": "53% on Ca and 42% on O"}, {"frequency_cm-1": 119, "part_pm_per_V": 0.21, "kinetic_energy": "60% on O and 27% on Ca"}]}, "r_pm_per_V": {"r32": -0.49, "r61": 0.34, "r22": 0.29, "r43": -0.17, "r52": -0.15, "r63": -0.12, "r12": -0.08, "r41": -0.06}, "electrons_parts_pm_per_V": {"r32": -0.07, "r61": 0.07, "r22": 0.04, "r43": -0.07, "r52": -0.01, "r63": -0.01}, "ions_parts_pm_per_V": {"r32": -0.42, "r61": 0.27, "r22": 0.26, "r43": -0.1, "r52": -0.14, "r63": -0.1}, "refractive_indices_for_light_polarised": {"at θ = 86° from z and φ = 180° from x": 1.554, "at θ = 4° from z and φ = 0° from x": 1.587, "along b": 1.588}}, "measured": ["Measured: refractive index 1.581 (svyatoslavite, at 589 nm, greatest principal value).", "Measured: refractive index 1.578 (svyatoslavite, at 589 nm, middle principal value)."], "ground_state": {"method": "r²SCAN", "program": "dft", "energy_above_hull_meV_per_atom": 4, "magnetic_order": "none"}, "notes_on_the_results": {"notes": ["The electrons' response keeps r²SCAN's own gap, which is about 5.5 eV on its k-mesh, though a mesh can miss the band edges. The cell is clamped, as above its acoustic resonances, so the part that a piezoelectric strain adds is left out.", "The product n³r is largest for about the same light and field as r.", "The ratio of n³r to the clamped permittivity along the field is largest for about the same light and field as r."]}, "run_times": {"this_property": ["r²SCAN DFPT Raman tensors and χ⁽²⁾ with their ground state (26 atoms, 16 k-points, 45-point k-mesh for the density and further k-points of its own for the field's response): 37 s on 16 vCPUs (AMD EPYC).", "r²SCAN DFPT Γ-point phonons, permittivity and Born charges with their ground state (26 atoms, 36 k-points, further k-points of its own for the field's response): 98 s on 16 vCPUs (Intel Xeon).", "Together these used 36 vCPU-minutes."]}}